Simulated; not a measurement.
{"formula": "Fe4Al", "space_group": "I4/m", "property": "magnetic ground state among collinear orders", "method": {"name": "r²SCAN", "program": "dft", "known_error": "On metals of V to Ni other than oxides and halides in our tests, it told rightly whether a magnet has a net moment or is an antiferromagnet in 82 of 96, made strong magnets' net moments 14% too large on average, and gave moments to 13 of 22 that have no magnetic order. Its competing phases and elements may have used one too. Put on one zero, their energies agreed within 0.13 meV per atom in nine of ten, but about one magnetic run in fifty ended in another state."}, "notes": ["The moments are spins alone, and a site's is that within a sphere whose radius is about 0.4 of its atom's shortest bond.", "Moments that are too large can reverse the polarisation's sign, as they do in iron.", "r²SCAN puts the magnetic metals Cr, Fe and Co too low in energy beside many of their compounds, so one that has been made can seem unstable, most of all where that element is among its competing phases.", "In our tests r²SCAN made most magnetic metals' net moments too large, a few by over half. A weak moment can be several times too large, and even a large one may not be real."], "caution": "Some of these results are doubtful; see the notes after them.", "structure": {"cell": {"a": 5.556, "c": 3.943}, "sites": [["Fe", "8h", 0.2021, 0.4046, 0], ["Al", "2a", 0, 0, 0]], "relaxed_in": "r²SCAN", "starting_structure": "a calculated one from the Alexandria database"}, "values": {"magnetic_order": "ferromagnetic", "kind_of_order_is_decided_in_this_method": true, "net_moment_μB_per_formula_unit": 10.17, "magnetisation_T": 1.95, "site_moments_μB": {"Fe": 2.69, "Al": -0.12}, "spin_polarisation_at_fermi_level_percent": -49, "list_of_orders": [{"order": "parallel spins", "energy_meV_per_magnetic_atom": 0}, {"order": "spins opposed in none of the Fe–Fe pairs at 2.46 Å, none at 2.48 Å and half at 2.64 Å", "energy_meV_per_magnetic_atom": 104}, {"order": "spins opposed in none of the Fe–Fe pairs at 2.46 Å, all at 2.48 Å and half at 2.64 Å", "energy_meV_per_magnetic_atom": 177}, {"order": "spins opposed in half of the Fe–Fe pairs at 2.46 Å, all at 2.48 Å and half at 2.64 Å", "energy_meV_per_magnetic_atom": 207}, {"order": "spins opposed in all of the Fe–Fe pairs at 2.46 Å, none at 2.48 Å and none at 2.64 Å", "energy_meV_per_magnetic_atom": 286}]}, "ground_state": {"method": "r²SCAN", "program": "dft", "energy_above_hull_meV_per_atom": 68}, "notes_on_the_results": {"notes": ["By their coarse meshes of k-points, the list's energies can be several meV off.", "The polarisation is averaged over about 0.1 eV, and is negative since it favours the minority spin.", "In a separate calculation of its elastic constants at 0 K, a strain lowered the structure's energy, so it came out mechanically unstable. These values are for it undistorted.", "Learned potentials relaxed some other structures of this formula and put them higher, and DFT didn't calculate them, so one may still be lower.", "This is the lowest state found from 11 collinear starts. The list's distances and energies, per Fe, are from rougher runs with fewer k-points, on the structure relaxed from parallel spins. One opposed order ends in a cell of another shape, which differs from this one by a strain of up to 19%, and lies 57 meV per Fe above this state. That isn't a coupling of the spins. An order that turns over less often, as with two layers up and two down, lies closer to parallel spins, at +99 meV per Fe with the full k-points, but isn't counted as the best other state. The list leaves out further states, from +254 up."]}}